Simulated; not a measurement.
{"formula": "C16H16BrNO2", "space_group": "P-1", "property": "relaxed structure and formation energy", "method": {"name": "r²SCAN+rVV10", "program": "dft", "known_error": "On molecular and organic crystals with hydrogen in our tests, none with a Hubbard U, it put 14 formation energies 0.1 eV per atom below their measured enthalpies, and made volumes 5% too small, on average. Its competing phases and elements may have used any of our builds. Put on one zero, their energies agreed within 0.13 meV per atom in nine of ten, but about one magnetic run in fifty ended in another state."}, "notes": ["The hull is built from a list of measured and predicted phases of these elements, in the same method. Most of those were relaxed by a learned potential and then loosely by DFT, which in a few left the potential's cell as it was.", "The formation energy leaves out zero-point energy, which matters with so much hydrogen.", "The cohesive energy is relative to free atoms, and not to free molecules.", "An organic compound can lie far above the hull and still keep, since its bonds change only over high barriers.", "The groups are judged by their atoms' distances, and leave out bonds to metals.", "A label such as C1 counts that element's sites, in the structure's order.", "The formation energy is relative to graphite, H₂ molecules, O₂ molecules, N₂ molecules and solid Br₂.", "Our list of phases has no other structure of this formula, so none was compared.", "In a crystal of molecules, the gap in r²SCAN+rVV10 was typically 35 to 45% narrower than by G₀W₀ in our tests."], "structure": {"cell": {"a": 7.547, "b": 9.303, "c": 9.561, "alpha": 104.84, "beta": 93.64, "gamma": 92.47}, "sites": [["C", "2i", 0.0142, 0.1833, 0.1286], ["C", "2i", 0.078, 0.0861, 0.2215], ["C", "2i", 0.0713, 0.3253, 0.1508], ["C", "2i", 0.1602, 0.1714, 0.3703], ["C", "2i", 0.1952, 0.409, 0.2775], ["C", "2i", 0.274, 0.3097, 0.3661], ["C", "2i", 0.2923, 0.0806, 0.4346], ["C", "2i", 0.2928, 0.6276, 0.1834], ["C", "2i", 0.3407, 0.5038, 0.2346], ["C", "2i", 0.3455, 0.4349, 0.7832], ["C", "2i", 0.3952, 0.3147, 0.8307], ["C", "2i", 0.4059, 0.1244, 0.9309], ["C", "2i", 0.4271, 0.7145, 0.1501], ["C", "2i", 0.4233, 0.6542, 0.6918], ["C", "2i", 0.4742, 0.1385, 0.3991], ["C", "2i", 0.481, 0.5275, 0.7511], ["H", "2i", 0.0241, 0.3884, 0.0761], ["H", "2i", 0.0266, 0.9944, 0.7672], ["H", "2i", 0.0782, 0.8672, 0.9644], ["H", "2i", 0.1144, 0.4868, 0.35], ["H", "2i", 0.1828, 0.0189, 0.1681], ["H", "2i", 0.1547, 0.654, 0.1727], ["H", "2i", 0.2068, 0.4574, 0.7682], ["H", "2i", 0.2642, 0.9618, 0.3864], ["H", "2i", 0.2846, 0.1015, 0.5513], ["H", "2i", 0.3065, 0.3765, 0.479], ["H", "2i", 0.3174, 0.7106, 0.7537], ["H", "2i", 0.373, 0.0051, 0.8878], ["H", "2i", 0.3624, 0.6086, 0.5796], ["H", "2i", 0.3971, 0.1614, 0.0487], ["H", "2i", 0.4486, 0.799, 0.5001], ["H", "2i", 0.4448, 0.9498, 0.6562], ["O", "2i", 0.2889, 0.2047, 0.8596], ["O", "2i", 0.4161, 0.8416, 0.1031], ["N", "2i", 0.4318, 0.2388, 0.3074], ["Br", "2i", 0.0338, 0.7657, 0.5008]], "relaxed_in": "r²SCAN+rVV10", "before_relaxation": {"source": "a measured one from the Crystallography Open Database", "space_group": "P-1", "cell": {"a": 7.767, "b": 9.48, "c": 9.761, "alpha": 103.45, "beta": 95.38, "gamma": 93.34}, "sites": [["C", "2i", 0.0092, 0.1885, 0.1365], ["C", "2i", 0.0677, 0.094, 0.2311], ["C", "2i", 0.0682, 0.3259, 0.1545], ["C", "2i", 0.153, 0.1778, 0.3754], ["C", "2i", 0.1936, 0.4082, 0.2772], ["C", "2i", 0.2686, 0.3113, 0.3671], ["C", "2i", 0.2811, 0.0901, 0.4432], ["C", "2i", 0.2954, 0.6209, 0.1814], ["C", "2i", 0.3385, 0.4995, 0.2343], ["C", "2i", 0.3576, 0.4466, 0.7873], ["C", "2i", 0.4024, 0.3302, 0.8374], ["C", "2i", 0.4078, 0.1405, 0.934], ["C", "2i", 0.428, 0.7025, 0.1456], ["C", "2i", 0.4372, 0.6587, 0.6897], ["C", "2i", 0.4558, 0.135, 0.3983], ["C", "2i", 0.4902, 0.534, 0.7512], ["H", "2i", 0.0294, 0.3747, 0.0867], ["H", "2i", 0.0316, 0.9666, 0.756], ["H", "2i", 0.0739, 0.8515, 0.9398], ["H", "2i", 0.1271, 0.4767, 0.3382], ["H", "2i", 0.1493, 0.0301, 0.1851], ["H", "2i", 0.1812, 0.6447, 0.1712], ["H", "2i", 0.2424, 0.4679, 0.7771], ["H", "2i", 0.251, 0.9864, 0.4079], ["H", "2i", 0.2835, 0.115, 0.5456], ["H", "2i", 0.3054, 0.37, 0.4633], ["H", "2i", 0.351, 0.7088, 0.744], ["H", "2i", 0.3726, 0.0381, 0.8939], ["H", "2i", 0.3842, 0.6207, 0.593], ["H", "2i", 0.4024, 0.1604, 0.0356], ["H", "2i", 0.4634, 0.8187, 0.5194], ["H", "2i", 0.4941, 0.949, 0.6553], ["O", "2i", 0.2946, 0.227, 0.8735], ["O", "2i", 0.4187, 0.8267, 0.0944], ["N", "2i", 0.4166, 0.2382, 0.3096], ["Br", "2i", 0.0278, 0.7566, 0.5015]]}}, "values": {"formation_energy_eV_per_atom": -0.098, "energy_above_hull_meV_per_atom": 252, "cohesive_energy_eV_per_atom": 4.89, "band_gap_eV": 3.29, "gap_is_direct": false, "least_direct_gap_eV": 3.36, "density_g_per_cm3": 1.72, "volume_Å3_per_atom": 8.98, "magnetic_order": "none", "covalent_groups_of_non_metals_per_formula_unit": {"C16H16BrNO2": 1}, "dimensions_of_bonding": 0, "is_polar": false, "nearest_neighbours_Å": {"C–H": 1.08, "C–C": 1.33, "C–O": 1.37, "C–N": 1.45, "C–Br": 1.99}, "neighbours": {"C1 and C3": "1 H at 1.09 Å and 2 C (1 at 1.33 and 1 at 1.49 to 1.50 Å) (C–C–C 123 to 124°)", "C2 and C7": "2 H at 1.09 to 1.10 Å (105 to 108° apart) and 2 C at 1.49 to 1.54 Å (C–C–C 103 to 114°)", "C4": "3 C (1 at 1.52 and 2 at 1.53 Å) and 1 Br at 1.99 Å", "C5": "1 H at 1.10 Å and 3 C (1 at 1.50 and 2 at 1.52 Å)", "C6": "1 H at 1.10 Å, 1 N at 1.46 Å and 2 C at 1.52 and 1.53 Å", "C8 and C10": "1 H at 1.08 to 1.09 Å and 2 C at 1.37 to 1.41 Å (C–C–C 118°)", "C9 and C16": "3 C at 1.39 to 1.52 Å", "C11 and C13": "1 O at 1.37 Å and 2 C at 1.37 to 1.39 Å", "C12": "2 H at 1.09 and 1.10 Å (112° apart) and 2 O at 1.43 and 1.44 Å (O–C–O 107°)", "C14 and C15": "2 H at 1.09 to 1.11 Å (105 to 107° apart), 1 N at 1.45 to 1.47 Å and 1 C at 1.50 to 1.54 Å (N–C–C 105 to 113°)", "H1, H2, H3, H4, H5, H6, H7, H8, H9, H10, H11, H12, H13, H14, H15 and H16": "1 C at 1.08 to 1.11 Å", "O1 and O2": "2 C at 1.37 to 1.44 Å (105° apart)", "N": "3 C (1 at 1.45, 1 at 1.46 and 1 at 1.47 Å)", "Br": "1 C at 1.99 Å"}, "lowest_mixture_of_other_formulas": [{"formula": "C", "share_of_atoms": 0.389}, {"formula": "CH4", "space_group": "I-43m", "share_of_atoms": 0.278, "formation_energy_eV_per_atom": -0.258, "structure_is_from": "the Materials Project"}, {"formula": "H2O", "space_group": "R-3", "share_of_atoms": 0.167, "formation_energy_eV_per_atom": -1.067, "structure_is_from": "the Materials Project"}, {"formula": "NH4Br", "space_group": "P-43m", "share_of_atoms": 0.167, "formation_energy_eV_per_atom": -0.6, "structure_is_from": "the Materials Project"}], "energy_above_that_mixture_meV_per_atom": 252}, "measured": ["Measured at an unlisted temperature: a = 7.767 Å, b = 9.480 Å, c = 9.761 Å, α = 103.45°, β = 95.38° and γ = 93.34° (Liu et al., Organic & biomolecular chemistry, 2014; COD 7153812). The relaxed volume is 6.8% smaller. In the measured cell, the relaxed fractional coordinates put every atom but H within 0.23 Å of its measured place, and every H within 0.39 Å. A measured place of H is often rough, above all where it was found with X-rays, which hardly see H and put it too near the atom that it is bonded to."], "notes_on_the_results": {"notes": ["DFT reaches this structure both by itself and after a learned potential has taken the relaxation's first steps. No distortion of lower symmetry was looked for, except any that an order of spins or orbitals brings, so the crystal may be unstable against one.", "Its volume ends 7% smaller than in the measured structure from which it began. The calculation leaves out thermal and zero-point expansion.", "The strongest bonds, judged by their lengths, form separate C₁₆H₁₆O₂NBr groups, and the shortest contact between those is H–H at 2.14 Å. Between atoms other than H it is C–C at 3.28 Å.", "No moments survive from a start with parallel spins.", "The band gap is indirect, from Γ to the zone-boundary point k = (0.5, −0.5, 0). The least direct gap lies at a point near k = (−0.5, 0.28, 0.1). Here k is in the reciprocal axes of the conventional cell."]}, "run_times": {"relaxation_and_ground_state": ["The learned potential PET-MAD, first guess at the structure, which DFT may not use (72 atoms): 66 s on 4 vCPUs (AMD EPYC).", "r²SCAN+rVV10 single point, 2 runs (72 atoms, 18 k-points, spin-polarised): 15 to 33 s each on 16 vCPUs.", "r²SCAN+rVV10 relaxation, 3 runs (72 atoms): from 17 s (60 k-points, 2 steps) to 49 s (18 k-points, 15 steps) on 16 vCPUs, summing to 98 s.", "r²SCAN+rVV10 single point with band energies, 3 runs (72 atoms, 18 k-points): from 8 s (bands at 15 k-points) to 46 s (bands at 77 k-points) on 16 vCPUs, summing to 81 s.", "Together these used 65 vCPU-minutes."]}}